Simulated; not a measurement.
{"formula": "CuAuIn2Se4", "space_group": "I-42m", "property": "dielectric response", "method": {"name": "r²SCAN perturbation theory for the field, and r²SCAN+rVV10 finite displacements for the vibrations, at 0 K", "program": "dft", "known_error": "In our tests against measurements, in r²SCAN, electronic permittivities were typically 5% off (81 crystals)."}, "notes": ["HSE06, or a U, can also open a gap in a crystal that is really a metal, and an insulator's response then doesn't apply to it.", "The remaining notes are on the crystal's structure and ground state.", "The ground state's two gaps alone don't show whether spin–orbit coupling has inverted the bands.", "r²SCAN+rVV10 puts Cu's and Ag's filled d levels too high, so such a compound's gap is typically 0.6 to 1.1 eV too narrow, and can close."], "values": {"static_permittivity": null, "electronic_permittivity": null, "ionic_permittivity": null, "refractive_index": null, "principal_refractive_indices": null, "birefringence": null, "reflectance_below_the_gap": null, "electronic_polarisability_Å3_per_formula_unit": null, "static_permittivity_tensor": null, "electronic_permittivity_tensor": null, "born_charges_e": null, "infrared_active_frequencies_cm-1": null, "permittivity_that_each_adds": null, "other_optical_frequencies_cm-1": null, "highest_polar_longitudinal_frequency_cm-1": null}, "structure": {"cell": {"a": 5.918, "c": 11.695}, "sites": [["Cu", "2a", 0, 0, 0], ["Au", "2b", 0, 0, 0.5], ["In", "4d", 0, 0.5, 0.25], ["Se", "8i", 0.2353, 0.2353, 0.1159]], "relaxed_in": "r²SCAN+rVV10", "starting_structure": "a calculated one from the Alexandria database"}, "ground_state": {"method": "r²SCAN+rVV10", "program": "dft", "energy_above_hull_meV_per_atom": 55, "magnetic_order": "none"}, "notes_on_the_results": {"notes": ["No permittivity is given. In r²SCAN+rVV10 the crystal has no gap, so it screens a steady field completely.", "The crystal has no gap in r²SCAN+rVV10, and a separate run found one of 0.23 eV in HSE06. Band gap in HSE06, with spin–orbit coupling: 0.17 eV, against 0.23 eV without it."]}}